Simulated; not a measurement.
{"formula": "CuAsF5", "space_group": "C2/c", "property": "relaxed structure and formation energy", "method": {"name": "r²SCAN+rVV10", "program": "dft", "known_error": "On layered crystals in our tests, it missed measured formation enthalpies by 0.08 eV per atom and volumes by 1.9% on average; but in 131 F-rich crystals, r²SCAN+rVV10, mostly without a U, made every volume smaller than the measured one, by 6% on average. Its competing phases and elements may have used one too. Put on one zero, their energies agreed within 0.13 meV per atom in nine of ten, but about one magnetic run in fifty ended in another state."}, "notes": ["The hull is built from a list of measured and predicted phases of these elements, in the same method. Most of those were relaxed by a learned potential and then loosely by DFT, which in a few left the potential's cell as it was.", "In our tests the cohesive energies of 22 transition metals missed by 0.4 eV per atom on average, and a compound carries its elements' errors in proportion.", "A label such as F1 counts that element's sites, in the structure's order.", "The formation energy is relative to fcc Cu, grey As and F₂ molecules.", "Our list of phases has no other structure of this formula, so none was compared.", "Without a U, the gap in r²SCAN+rVV10 of a compound with moments on an open d shell can be several times too narrow.", "r²SCAN+rVV10 can choose the wrong magnetic order, or give one to a crystal that really has none."], "values": {"formation_energy_eV_per_atom": -2.047, "energy_above_hull_meV_per_atom": 59, "cohesive_energy_eV_per_atom": 3.71, "band_gap_eV": 1.93, "gap_is_direct": false, "least_direct_gap_eV": 1.99, "density_g_per_cm3": 4.25, "volume_Å3_per_atom": 13.04, "magnetic_order": "antiferromagnetic", "kind_of_order_is_decided_in_this_method": true, "net_moment_μB_per_formula_unit": 0.0, "dimensions_of_bonding": 2, "is_polar": false, "nearest_neighbours_Å": {"As–F": 1.75, "Cu–F": 1.87}, "neighbours": {"Cu": "6 F (2 at 1.87, 2 at 1.92 and 2 at 2.45 Å) [CuF₆ octahedron, uneven bonds, angles 85 to 95°]", "As": "4 F (2 at 1.75 and 2 at 2.00 Å, the nearest two 91° apart)", "F1": "2 Cu at 1.87 Å (148° apart)", "F2": "1 As at 1.75 Å and 1 Cu at 2.45 Å (As–F–Cu 132°)", "F3": "1 Cu at 1.92 Å and 1 As at 2.00 Å (Cu–F–As 128°)"}, "shortest_distances_of_other_pairs_Å": {"Cu–Cu": 3.6}, "lowest_mixture_of_other_formulas": [{"formula": "AsF3", "space_group": "Pna2_1", "share_of_atoms": 0.571, "formation_energy_eV_per_atom": -2.296, "structure_is_from": "the Materials Project"}, {"formula": "CuF2", "space_group": "P2_1/c", "share_of_atoms": 0.429, "formation_energy_eV_per_atom": -1.855, "structure_is_from": "the Materials Project"}], "energy_above_that_mixture_meV_per_atom": 59}, "structure": {"cell": {"a": 6.682, "b": 7.729, "c": 7.193, "beta": 100.56}, "sites": [["Cu", "4a", 0, 0, 0], ["As", "4e", 0, 0.4385, 0.25], ["F", "4e", 0, 0.9343, 0.25], ["F", "8f", 0.1197, 0.2794, 0.1366], ["F", "8f", 0.2245, 0.4204, 0.4745]], "relaxed_in": "r²SCAN+rVV10", "before_relaxation": {"source": "a calculated one from the Alexandria database", "space_group": "C2/c", "cell": {"a": 6.956, "b": 8.398, "c": 7.214, "beta": 101.66}, "sites": [["Cu", "4a", 0, 0, 0], ["As", "4e", 0, 0.4278, 0.25], ["F", "4e", 0, 0.9284, 0.25], ["F", "8f", 0.1104, 0.2802, 0.129], ["F", "8f", 0.2307, 0.424, 0.4745]]}}, "notes_on_the_results": {"notes": ["DFT reaches this structure both by itself and after a learned potential has taken the relaxation's first steps. No distortion of lower symmetry was looked for, except any that an order of spins or orbitals brings, so the crystal may be unstable against one.", "Through its 6 F, Cu shares corners with 2 Cu (Cu–F–Cu 148°) and 4 As. Through its 4 F, As shares corners with 4 Cu.", "The strongest bonds, judged by their lengths, form layers, and the shortest contact between those is Cu–F at 2.45 Å.", "The band gap is indirect, from the zone-boundary point k = (0, 1, 0) to Γ. The least direct gap lies at the zone-boundary point k = (0, 1, 0). Here k is in the reciprocal axes of the conventional cell."]}, "run_times": {"relaxation_and_ground_state": ["The learned potential PET-MAD, first guess at the structure, which DFT may not use (14 atoms): 15 s on 4 vCPUs (Intel Xeon).", "r²SCAN+rVV10 single point, 5 runs (14 atoms): from 10 s (60 k-points, light settings) to 15 s (60 k-points, spin-polarised, light settings) on 4 vCPUs (AMD EPYC), summing to 65 s.", "r²SCAN+rVV10 single point, 14 runs (spin-polarised, light settings): from 7 s (14 atoms, 60 k-points) to 15 s (28 atoms, 64 k-points) on 16 vCPUs (AMD EPYC), summing to 2.6 min.", "r²SCAN+rVV10 relaxation, 9 runs (spin-polarised): from 9 s (14 atoms, 60 k-points, 2 steps) to 37 s (28 atoms, 24 k-points, 12 steps) on 16 vCPUs (AMD EPYC), summing to 2.7 min.", "r²SCAN+rVV10 single point with band energies, 2 runs (14 atoms, 240 k-points, spin-polarised): 22 s (bands at 14 k-points) and 37 s (bands at 178 k-points) on 16 vCPUs (AMD EPYC).", "Together these used 1.8 vCPU-hours."]}}